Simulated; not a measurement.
{"formula": "LiF", "space_group": "Fm-3m", "property": "the elastic constants, and the bulk, shear and Young's moduli", "method": {"name": "small strains, starting from the crystal as relaxed in r²SCAN+D4", "program": "our DFT code", "run_in": "r²SCAN+D4", "as_run": ["Our DFT code strained the relaxed crystal, in r²SCAN+D4."], "in_general": "The cell is strained slightly along each independent direction, its atoms are relaxed, and the elastic constants are read from the stresses, in the ground state's own method and magnetic order. The moduli are Hill's means for a dense polycrystal at 0 K. They say how a perfect crystal gives at first, and nothing of when it yields or breaks. Our DFT code, VASP or ABINIT gives the forces and stresses, and our own scripts fit the constants to them. Outside our DFT code they also relax the atoms, and they correct VASP's stress for its cutoff."}, "notes": ["Our DFT code strained the relaxed crystal, in r²SCAN+D4."], "values": {"bulk_modulus_in_GPa": 79, "shear_modulus_in_GPa": 59, "Young's_modulus_in_GPa": 142}, "structure": {"cell": {"a": 3.981}, "sites": [["Li", "4a", 0, 0, 0], ["F", "4b", 0.5, 0.5, 0.5]], "relaxed_in": "r²SCAN+D4", "starting_structure": "a measured one from the Crystallography Open Database"}, "notes_on_the_results": {"notes": ["Elastic constants in GPa (atoms relaxed under strains of about 1%): C₁₁ = 143, C₁₂ = 46.8, C₄₄ = 68.0.", "A polycrystal, by Hill's mean: bulk modulus 78.8 GPa, shear modulus 59.1 GPa, Young's modulus 142 GPa, Poisson's ratio 0.20.", "A scan of these strained cells with the program dftd4 found no sharp step in D4."]}, "run_times": {"this_calculation": ["Our DFT code, r²SCAN+D4 relaxation in a fixed cell for the elastic constants, 3 runs (2 atoms, 10×10×10 k-mesh, 1 step): 2 to 3 s each on 4 vCPUs (Intel Xeon), summing to 8 s.", "dftd4, D4 dispersion coefficients under strain (2 atoms): 1 s on 4 vCPUs (Intel Xeon).", "Together these used 36 vCPU-seconds."]}}